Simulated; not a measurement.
{"formula": "IrAs3", "space_group": "Im-3", "property": "electric field gradients and quadrupole couplings", "method": {"name": "r²SCAN", "program": "dft", "known_error": "These runs use's own PAW data, which differ from the ground state's."}, "notes": ["The gradients are for atoms at rest. Vzz is the tensor's principal value of largest size. A coupling is the size of eQVzz/h, for the isotope's tabulated quadrupole moment Q (Stone, IAEA, INDC(NDS)-0833, 2021).", "Spin–orbit coupling is left out, which can move the gradients at and beside Ir. In our tests it moved some heavy elements' by next to nothing, and Bi's in Bi₂Se₃ by over half.", "The remaining notes are on the crystal's structure and ground state.", "The ground state's two gaps alone don't show whether spin–orbit coupling has inverted the bands."], "caution": "The crystal's structure or ground state is in some doubt; see the notes after the results.", "values": {"sites": {"Ir": {"Vzz_1e21_V_per_m2": -2.56, "asymmetry": 0.0, "Vzz_axis": "along ⟨111⟩", "isotope": "191Ir", "quadrupole_coupling_size_MHz": 50.6, "highest_NQR_line_MHz": 25.3}, "As": {"Vzz_1e21_V_per_m2": -14.3, "asymmetry": 0.67, "isotope": "75As", "quadrupole_coupling_size_MHz": 108, "highest_NQR_line_MHz": 57.7}}}, "structure": {"cell": {"a": 8.514}, "sites": [["Ir", "8c", 0.25, 0.25, 0.25], ["As", "24g", 0, 0.1451, 0.3479]], "relaxed_in": "r²SCAN", "starting_structure": "a measured one from the Crystallography Open Database"}, "ground_state": {"method": "r²SCAN", "program": "dft", "energy_above_hull_meV_per_atom": 0, "magnetic_order": "none"}, "notes_on_the_results": {"notes": ["Among the atoms of Ir, Vzz lies along 4 different directions.", "By Löwdin's projections in the DFT code, Ir's d orbitals hold 8.00 electrons, and dxy + dx²−y² − (dxz + dyz)/2 − dz² is −0.09, with z along the axis of Vzz. These counts move charge from anions to cations, so they compare only between sites with like neighbours, and to about 0.03 electron. A positive imbalance makes Vzz more positive, but uneven p orbitals, which aren't counted, often outweigh it.", "The gradient at Ir is less sure than the known error says.", "The remaining notes are on the crystal's structure and ground state.", "In r²SCAN, a gap as narrow as this crystal's is often half the real one, or less."]}, "run_times": {"this_property": ["r²SCAN single point with electric field gradients (16 atoms, 5×5×5 k-mesh): 11 s on 4 vCPUs (Intel Xeon).", "r²SCAN single point (16 atoms, 5×5×5 k-mesh): 15 s on 4 vCPUs (Intel Xeon).", "Together these used 1.7 vCPU-minutes."]}}